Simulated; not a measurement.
{"formula": "Sr2InAlSe5", "space_group": "Cmc2_1", "property": "effective masses", "method": {"name": "r²SCAN+rVV10 without spin–orbit coupling or phonons, as the bare bands' conductivity masses, averaged over each edge's carriers at 300 K", "program": "The DFT code and BoltzTraP2 26.3.1", "known_error": "In our tests against HSE06 with spin–orbit coupling, r²SCAN's mean masses were 8% off for the electrons of 12 semiconductors and 13% off for the holes of nine, which were mostly too light."}, "notes": ["A carrier's mass is the harmonic mean over directions.", "The distance to the next band is the least at one k-point, among the states within 0.1 eV of the edge.", "Spin–orbit coupling on its heavy atoms can change the masses markedly.", "The remaining notes are on the crystal's structure and ground state.", "The gap in r²SCAN+rVV10 is typically 20 to 30% too narrow, by our tests."], "values": {"electron_mass_mₑ": 0.32, "electron_masses_by_direction_mₑ": {"along a": 0.2, "along b": 0.42, "along c": 0.5}, "electron_density_of_states_mass_mₑ": 0.33, "effective_density_of_conduction_states_at_300_K_per_cm3": 4.7e+18, "conduction_bottom_at": "Γ", "distance_to_the_next_conduction_band_eV": 0.27, "hole_mass_mₑ": 1.8, "hole_masses_by_direction_mₑ": {"along c": 1.0, "along a": 2.1, "along b": 4.2}, "hole_density_of_states_mass_mₑ": 2.7, "effective_density_of_valence_states_at_300_K_per_cm3": 1.1e+20, "valence_top_at": "Γ", "distance_to_the_next_valence_band_eV": 0.0}, "structure": {"cell": {"a": 4.02, "b": 18.739, "c": 12.497}, "sites": [["Sr", "4a", 0, 0.1129, 0], ["Sr", "4a", 0, 0.121, 0.3714], ["In", "4a", 0, 0.2202, 0.6518], ["Al", "4a", 0, 0.437, 0.2374], ["Se", "4a", 0, 0.0467, 0.6304], ["Se", "4a", 0, 0.2837, 1.005], ["Se", "4a", 0, 0.3147, 0.3003], ["Se", "4a", 0, 0.3581, 0.6825], ["Se", "4a", 0, 0.4971, 0.4015]], "relaxed_in": "r²SCAN+rVV10", "starting_structure": "a calculated one from the Alexandria database"}, "ground_state": {"method": "r²SCAN+rVV10", "program": "dft", "energy_above_hull_meV_per_atom": 21, "magnetic_order": "none"}, "run_times": {"this_property": ["r²SCAN+rVV10 single point with band energies, 6 runs (18 atoms, 20 k-points): from 16 s (bands at 28 k-points) to 1.9 min (bands at 320 k-points) on 16 vCPUs (AMD EPYC), summing to 6.9 min.", "r²SCAN+rVV10 single point with band energies (18 atoms, 20 k-points, bands at 1 k-point): 15 s on 4 vCPUs (AMD EPYC).", "BoltzTraP2, band interpolation and Boltzmann transport (18 atoms, 10 bands, 510 irreducible k-points): 13 s on 4 vCPUs (AMD EPYC).", "Together these used 1.9 vCPU-hours."]}}